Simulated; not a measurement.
{"formula": "Pd6Zn2Bi", "space_group": "C2/m", "property": "Bader charges", "method": {"name": "r²SCAN, with Bader's analysis of the density", "program": "our DFT code", "known_error": "In our tests on over 100 crystals, our DFT code's and VASP's mean charges of an element differed by 0.01 e in the median, and by about 0.3 e at most, in perchlorates, where our DFT code's match a calculation with all the electrons."}, "notes": ["Sites are numbered by element in the order of the structure's list, and are given only where an element's atoms differ by 0.05 e or more.", "A Bader charge is not an oxidation state: in a salt it's usually smaller, and in an alloy it also counts how the atoms share the space.", "Our own script averages the atoms' charges, and gives any maximum of the density on a bond between two like atoms of a non-metal or metalloid to those atoms.", "Electrons between the atoms, as in an electride, count as an atom's unless the density has a maximum there.", "The values leave out spin–orbit coupling."], "structure": {"cell": {"a": 8.808, "b": 3.764, "c": 8.921, "beta": 101.73}, "sites": [["Pd", "4i", 0.0199, 0, 0.3192], ["Pd", "4i", 0.315, 0, 0.1264], ["Pd", "4i", 0.3464, 0, 0.4495], ["Zn", "4i", 0.2902, 0, 0.7218], ["Bi", "2a", 0, 0, 0]], "relaxed_in": "r²SCAN", "starting_structure": "a calculated one from the Alexandria database"}, "values": {"mean_charges_e": {"Pd": -0.25, "Zn": 0.5, "Bi": 0.54}, "charges_of_unlike_sites_e": {"Pd1": -0.25, "Pd2": -0.32, "Pd3": -0.19}, "mean_basin_volumes_Å3": {"Pd": 16.8, "Zn": 11.6, "Bi": 20.9}}, "ground_state": {"method": "r²SCAN", "program": "our DFT code", "energy_above_hull_meV_per_atom": 94, "magnetic_order": "none"}, "run_times": {"this_property": ["Our DFT code, r²SCAN single point with Bader charges (9 atoms, 675 k-points): 18 s on 16 vCPUs (Intel Xeon)."]}}